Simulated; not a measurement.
{"step": "CH3CH2C(C)O* → CH3CHC(C)O* + H*", "face": "Ru(10-15)", "about": "Part of a network of reactions for the thermal atomic layer deposition of Ru on itself. The slab was cut from the crystal at rev-vdW-DF2's lattice (a = 2.711, c = 4.276 Å), and is 7.2 Å thick, with its lowest 50% of atoms held. It has narrow (0001) terraces, between steps of both close-packed sorts. In rev-vdW-DF2's tests of this slab with Cl, CO and an adatom, a finer k-mesh than the energies' moved an energy of adsorption by up to 0.01 eV (0.6%), a wider cell (where the site was the same) by 0.01 eV (0.6%), and more held layers by 0.13 eV (7.0%), where the percentages are of those energies' mean size.", "method": "Plane-wave PAW DFT in our DFT code. rev-vdW-DF2 made the structures and vibrations, from starts that learned potentials proposed, and r²SCAN+rVV10, optB88-vdW and RPBE are single points on those structures. optB88-vdW is close kin to rev-vdW-DF2, so their agreement shows little, and RPBE has no dispersion, so it binds large fragments too weakly. A star marks what is adsorbed. Each fragment is alone in its cell on a clean face, where a film that grows is crowded and rough. Energies are electronic, with no zero-point energy unless they say so. The slab is Ru80, with its lowest 40 atoms held, in a cell of 1.35 nm² by 25 Å, with a dipole correction. Its k-mesh is 2×2 shifted for structures and 3×3 for energies, which are extrapolated from a Gaussian smearing of 0.2 eV. Each energy had a search for lower electronic states. rev-vdW-DF2's also tested for a magnet, and the other methods have spin only where it found one. Wavenumbers are with the slab held still, so by the reduced mass the stretch of a bond to one of its atoms is too low, by up to about half where that atom is much the lighter. Reactants and products are each at their lowest found, and apart, from runs that aren't among those timed here. Atoms count as bonded within 1.22 times the sum of their covalent radii plus 0.1 Å, and hollows of different stacking aren't told apart.", "search": "The learned potential PET-MAD began 18 scans and 40 guesses with the bonds half made, and refined the lowest, which it also tried at 24 other places. Another learned potential climbed from 32 copies of the lowest tops. DFT tried 1 of the lowest paths, and a lower one may exist. Moves between sites and conformers are taken to be faster than the step. One calculator jumped between all these structures, which is the likely cause of any warning on its trajectory's energy.", "known_errors": ["Against 15 barriers of small molecules on Ru, Rh, Ir and NiAl, derived from measurements (three are those of functionals that match molecular beams, one of them RPBE), the mean absolute error was 0.41 eV (46% of the mean size) in rev-vdW-DF2, 0.50 (55%) in r²SCAN+rVV10, 0.35 (39%) in optB88-vdW and 0.16 (18%) in RPBE. On average rev-vdW-DF2 put the 7 from the gas 0.56 eV (77%) too low, the 5 splittings on the surface 0.29 eV (31%) too low and the 3 recombinations 0.28 eV (22%) too high. In rev-vdW-DF2, 29 differences between them of over 0.2 eV (0.87 on average) were 58% off, and 86% had the right sign. So rev-vdW-DF2 missed our pass mark (0.2 eV and 25%, with differences under 50% off and 85% right in sign). RPBE met it. Trends between faces are barely tested. No measured case had a halogen, a precursor or a large ligand, or was on Mo or a silicide.", "A random 162 steps were searched again on PET-MAD alone, about three times as hard and from another seed. In rev-vdW-DF2 its top was over 0.1 eV lower (about 14% of a typical barrier) in 24, and that much higher in 11. Only 10 of the lower ones were converged saddles that lead to the products, and those were at most 0.5 eV lower.", "As a test of the program alone, VASP made r²SCAN+rVV10 single points on the same structures for 1099 steps of smaller fragments without spin. Its barriers differed from our DFT code's by a mean 0.004 eV (0.6% of their mean size), and by at most 0.03."], "outcome": "The top is a saddle that was converged on DFT's forces, with a negative curvature along its mode. DFT relaxations from its two sides gave the structures before and after it. Those could stop at 0.05 eV/Å, so either may be a shelf and no true minimum.", "top_above_the_reactants_eV": {"rev-vdW-DF2": 0.37, "r²SCAN+rVV10": 0.41, "optB88-vdW": 0.45, "RPBE": 0.42, "range": "0.08 eV, 19% of their mean size (0.08 eV without RPBE)"}, "reaction_energy_eV": {"rev-vdW-DF2": -0.37, "r²SCAN+rVV10": -0.4, "optB88-vdW": -0.32, "RPBE": -0.4, "range": "0.08 eV, 21% of their mean size (0.08 eV without RPBE)", "signs": "agree"}, "rates": {"about": "By transition-state theory, at kT/h over the highest in free energy of the top and the two sides, with no tunnelling, diffusion or count of equivalent paths. Where two fragments meet, a constant is per site, and is to be multiplied by both coverages. The adsorbate's atoms vibrate harmonically on a rigid slab, with imaginary modes and those under 50 cm⁻¹ raised to that, which understates the entropy of what is loosely bound.", "°C": [200, 300, 400], "forward": {"rev-vdW-DF2_zero_point_change_to_the_top_eV": -0.15, "rev-vdW-DF2_prefactor_over_the_top_at_300_°C_per_s": "2.5e+12", "log10_rate_constant_per_s": {"rev-vdW-DF2": [10.1, 10.5, 10.8], "r²SCAN+rVV10": [9.6, 10.2, 10.5], "optB88-vdW": [9.2, 9.8, 10.3], "RPBE": [9.5, 10.0, 10.4], "range": [0.9, 0.7, 0.5], "range_without_RPBE": [0.9, 0.7, 0.5]}}, "backward": {"rev-vdW-DF2_zero_point_change_to_the_top_eV": -0.02, "rev-vdW-DF2_prefactor_over_the_top_at_300_°C_per_s": "5.8e+12", "log10_rate_constant_per_s": {"rev-vdW-DF2": [5.1, 6.4, 7.4], "r²SCAN+rVV10": [4.3, 5.8, 6.9], "optB88-vdW": [4.8, 6.2, 7.2], "RPBE": [4.2, 5.7, 6.8], "range": [0.9, 0.7, 0.6], "range_without_RPBE": [0.8, 0.6, 0.5]}}}, "in_rev-vdW-DF2": {"apart": {"CH3CH2C(C)O*": "C to 3 Ru; C to 1 Ru; O to 2 Ru", "CH3CHC(C)O*": "C to 3 Ru; C to 2 Ru; O to 1 Ru; C to 1 Ru", "H*": "H to 2 Ru"}, "along_the_path": {"before": {"eV_against_the_top_on_the_structures_mesh": -0.12, "parting_C4–H6_Å": 1.19, "bonded": "C to 3 Ru; C to 2 Ru; O to 1 Ru; C to 1 Ru; H to 1 Ru"}, "top": {"eV_against_the_top_on_the_structures_mesh": 0.0, "parting_C4–H6_Å": 1.48, "bonded": "C to 3 Ru; C to 2 Ru; O to 1 Ru; C to 1 Ru; H to 1 Ru"}, "after": {"eV_against_the_top_on_the_structures_mesh": -0.56, "parting_C4–H6_Å": 2.88, "bonded": "C to 3 Ru; C to 2 Ru; O to 1 Ru; C to 1 Ru; H to 3 Ru"}}, "at_the_top": {"bonds_to_the_slab_Å": {"C1–Ru(s)": [2.04, 2.05, 2.06], "C2–Ru(s)": [2.32, 2.52], "O3–Ru(s)": [1.98], "C4–Ru(s)": [2.32], "H6–Ru(s)": [1.73]}, "own_bonds_Å": {"C1–C2": 1.47, "C2–O3": 1.35, "C2–C4": 1.47, "C4–C7": 1.52}, "bader_charge_e": -0.99, "bader_charges_e": {"C1": -0.5, "C2": 0.5, "O3": -0.99, "C4": -0.07, "C7": 0.04}, "work_function_eV": {"clean": 4.87, "with_it": 4.67}, "d_band_centre_of_the_bonded_atoms_when_clean_eV": -1.45, "largest_move_of_a_slab_atom_Å": 0.13, "wavenumbers_cm-1": "813i 103 138 175 202 230 305 376 389 440 510 572 595 640 831 964 1010 1037 1080 1138 1212 1304 1344 1410 1419 1688 2903 2975 3001 3013", "structure_Å": "C1 0.00 0.00 -0.03; C2 0.95 0.18 1.08; O3 1.64 -0.89 1.51; C4 1.10 1.42 1.87; H5 1.79 1.24 2.70; H6 1.79 2.57 1.26; C7 -0.14 2.20 2.27; H8 -0.75 2.47 1.39; H9 -0.75 1.59 2.95; H10 0.14 3.14 2.78; Ru(s) 0.15 1.40 -1.52; Ru(s) 0.47 -1.39 -1.48; Ru(s) -1.94 -0.24 -0.63; Ru(s) 2.37 1.61 -0.06; Ru(s) 2.76 -1.10 -0.11"}}, "run_times": ["a search for a fragment's poses with the learned potential PET-MAD (90 atoms): 657 s on 16 vCPUs (Intel Xeon).", "a search for a step's saddles with the learned potential PET-MAD (90 atoms): 1,568 s on 16 vCPUs (AMD EPYC).", "rev-vdW-DF2 search for a saddle and its ends in our DFT code, with the learned potential PET-MAD choosing the steps (90 atoms): 743 s on 16 vCPUs (AMD EPYC).", "rev-vdW-DF2 relaxation of a slab in our DFT code (80 atoms): 45 s on 16 vCPUs (AMD EPYC).", "rev-vdW-DF2 single point on a slab in our DFT code, with a search for lower electronic states, 3 runs (80 to 90 atoms): 31 to 457 s each on 16 vCPUs (AMD EPYC).", "r²SCAN+rVV10 single point on a slab in our DFT code, with a search for lower electronic states, 2 runs (80 to 90 atoms): 170 to 411 s each on 16 vCPUs (AMD EPYC).", "optB88-vdW single point on a slab in our DFT code, with a search for lower electronic states, 2 runs (80 to 90 atoms): 45 to 119 s each on 16 vCPUs (AMD EPYC).", "RPBE single point on a slab in our DFT code, with a search for lower electronic states, 2 runs (80 to 90 atoms): 39 to 156 s each on 16 vCPUs (AMD EPYC, Intel Xeon).", "searches for saddles and their ends with a learned potential, and not DFT (90 atoms): 24 s on one shared H100.", "rev-vdW-DF2 force constants of an adsorbate by finite differences in our DFT code, 2 runs (90 atoms): 627 to 769 s each on 16 vCPUs (AMD EPYC)."]}